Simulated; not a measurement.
{"formula": "VAs2O7", "space_group": "P2_1", "property": "magnetic ordering temperature, exchange couplings and magnons", "method": {"name": "r²SCAN+U (U = 1 eV on V) fit to collinear orders' energies, with a classical Monte Carlo", "program": "The DFT code and UppASD 6.0.2", "known_error": "On oxides and fluorides with a U it was mostly too low, and came within a quarter of the measured ordering temperature for 7 of 9 in our first test but only 1 of 11 in a second, where it gave 0.1 to 2 times the measured one, and it was far too high for a ferromagnetic iodide."}, "notes": ["The couplings are from the energies of collinear orders, with the relaxed crystal held. 17 runs were made, in cells of up to 40 atoms. The k-meshes have 24 to 45 points.", "The magnons are from linear spin-wave theory without anisotropy.", "The Curie–Weiss temperature is much rougher than an ordering temperature, and can have the wrong sign where couplings compete.", "A coupling's neighbours are the number of such pairs that an atom of its first site has, on average.", "With the same couplings, quantum spins S would have mean-field and Curie–Weiss temperatures (S + 1)/S times as large as these classical ones.", "With a U the couplings and magnons may still be too strong. Classical spins order too low, which can hide that in the temperature.", "The remaining notes are on the crystal's structure and ground state.", "r²SCAN+U can choose the wrong magnetic order, or give one to a crystal that really has none.", "A U can give moments to a compound with one d electron that really has none, as it does the metal SrVO₃, and VO₂, whose ions really pair."], "values": {"neel_temperature_K": 5.7, "mean_field_temperature_K": 8.5, "curie_weiss_temperature_K": 2.2, "model_keeps_the_order": true, "magnon_bandwidth_meV": 6.8, "fastest_magnon_speed_km_per_s": 1.3, "slowest_magnon_speed_km_per_s": 0.74, "mean_spins_with_what_they_induce_μB": {"V": 1.0}, "chief_couplings": [{"pair": "V–V", "distance_Å": 4.96, "neighbours": 2, "spins": "opposed", "J_meV": -0.37}, {"pair": "V–V", "distance_Å": 5.22, "neighbours": 2, "spins": "parallel", "J_meV": 0.56}, {"pair": "V–V", "distance_Å": 5.76, "neighbours": 2, "spins": "opposed", "J_meV": -0.27}, {"pair": "V–V", "distance_Å": 6.36, "neighbours": 2, "spins": "opposed", "J_meV": 0.2}, {"pair": "V–V", "distance_Å": 6.39, "neighbours": 2, "spins": "parallel", "J_meV": 0.08}, {"pair": "V–V", "distance_Å": 7.27, "neighbours": 2, "spins": "parallel", "J_meV": 0.05}, {"pair": "V–V", "distance_Å": 7.51, "neighbours": 2, "spins": "opposed", "J_meV": 0.04}]}, "structure": {"cell": {"a": 4.957, "b": 7.979, "c": 7.265, "beta": 106.88}, "sites": [["V", "2a", 0.2124, 0, 0.2274], ["As", "2a", 0.2184, 0.2722, 0.5931], ["As", "2a", 0.4031, 0.6749, 0.009], ["O", "2a", 0.1099, 0.1698, 0.386], ["O", "2a", 0.0715, 0.8218, 0.3415], ["O", "2a", 0.156, 0.5277, 0.9537], ["O", "2a", 0.2818, 0.8677, 0.0233], ["O", "2a", 0.397, 0.1206, 0.7576], ["O", "2a", 0.3817, 0.1791, 0.1317], ["O", "2a", 0.4179, 0.4414, 0.594]], "relaxed_in": "r²SCAN+U (U = 1 eV on V)", "starting_structure": "a calculated one from the Open Quantum Materials Database"}, "ground_state": {"method": "r²SCAN+U", "program": "dft", "energy_above_hull_meV_per_atom": 7, "magnetic_order": "antiferromagnetic"}, "notes_on_the_results": {"notes": ["They are fitted to E = −Σ J e·e over pairs of unit vectors, so a positive J favours parallel spins. There are 7 couplings, out to 7.5 Å, which take in those of longer bonds. The fit misses the energies by 0.00 meV per spin, where those energies span 2.5 meV per spin.", "All of one atom's couplings add up to: V +2.20 meV. In such a sum each counts as positive where it favours this order. In the model, parallel spins lie 0.82 meV per spin above this order, with the structure held.", "In the model this order is stable against every small turn, so no spiral, canting or other order lies lower."]}, "run_times": {"this_property": ["r²SCAN+U single point, 16 runs (spin-polarised): from 22 s to 47 s (both of those: 40 atoms, 24 k-points) on 16 vCPUs, summing to 7.9 min.", "r²SCAN+U single point (20 atoms, 45 k-points, spin-polarised): 43 s on 4 vCPUs (AMD EPYC).", "UppASD, classical Heisenberg Monte Carlo temperature scan with the model's ground state and spin waves (4 spins and 28 couplings per cell, supercells of some thousands of spins): 19 s on 16 vCPUs (AMD EPYC).", "Together these used 2.2 vCPU-hours."]}}